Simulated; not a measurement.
{"formula": "Li4RhIn", "space_group": "P2_1/m", "property": "electric field gradients and quadrupole couplings", "method": {"name": "r²SCAN", "program": "dft", "known_error": "In our tests on 74 crystals, 83 quadrupole couplings of various elements lay typically 10% from the measured ones, and within 25% four times in five, though small ones can be far off."}, "notes": ["The gradients are for atoms at rest. Vzz is the tensor's principal value of largest size. A coupling is the size of eQVzz/h, for the isotope's tabulated quadrupole moment Q (Stone, IAEA, INDC(NDS)-0833, 2021). A site's number counts its element's sites in the structure's order.", "Spin–orbit coupling is left out, which can move the gradients at and beside In. In our tests it moved some heavy elements' by next to nothing, and Bi's in Bi₂Se₃ by over half."], "caution": "Some of these results are doubtful; see the notes after them.", "values": {"sites": {"Li1": {"Vzz_1e21_V_per_m2": -0.14, "asymmetry": 0.96, "isotope": "7Li", "quadrupole_coupling_size_MHz": 0.138, "highest_NQR_line_MHz": 0.079}, "Li2": {"Vzz_1e21_V_per_m2": 0.15, "asymmetry": 0.25, "isotope": "7Li", "quadrupole_coupling_size_MHz": 0.146, "highest_NQR_line_MHz": 0.074}, "Li3": {"Vzz_1e21_V_per_m2": 0.15, "asymmetry": 0.54, "isotope": "7Li", "quadrupole_coupling_size_MHz": 0.144, "highest_NQR_line_MHz": 0.075}, "Li4": {"Vzz_1e21_V_per_m2": 0.13, "asymmetry": 0.04, "isotope": "7Li", "quadrupole_coupling_size_MHz": 0.13, "highest_NQR_line_MHz": 0.065}, "Rh": {"Vzz_1e21_V_per_m2": -6.3, "asymmetry": 0.09}, "In": {"Vzz_1e21_V_per_m2": -25.8, "asymmetry": 0.05, "Vzz_axis": "along a (towards a neighbouring Rh)", "isotope": "115In", "quadrupole_coupling_size_MHz": 481, "highest_NQR_line_MHz": 80.2}}}, "structure": {"cell": {"a": 5.379, "b": 4.439, "c": 8.199, "beta": 108.88}, "sites": [["Li", "2e", 0.0989, 0.25, 0.0674], ["Li", "2e", 0.1674, 0.25, 0.4025], ["Li", "2e", 0.6263, 0.25, 0.0956], ["Li", "2e", 0.7313, 0.25, 0.4242], ["Rh", "2e", 0.1062, 0.25, 0.7445], ["In", "2e", 0.6027, 0.25, 0.7411]], "relaxed_in": "r²SCAN", "starting_structure": "a calculated one from the Alexandria database"}, "ground_state": {"method": "r²SCAN", "program": "dft", "energy_above_hull_meV_per_atom": 29, "magnetic_order": "none"}, "notes_on_the_results": {"notes": ["By Löwdin's projections, In's p orbital along the axis of Vzz holds 1.12 electrons, and the two across it 0.89 each on average. These counts move charge from anions to cations, so they compare only between sites with like neighbours, and to about 0.03 electron. In our tests such counts followed large changes of a gradient, but not always those of about 10%.", "At Li1, Li2, Li3, Li4 and Rh, a coarser mesh of k-points may change the gradient by up to a quarter, or by 0.04 × 10²¹ V/m² where it is small.", "Where the asymmetry is near 1, Vzz's sign and axis say little.", "The remaining notes are on the crystal's structure and ground state.", "The crystal's relaxation moved far from the starting structure."]}, "run_times": {"this_property": ["r²SCAN single point with electric field gradients, 2 runs (12 atoms): 12 s (480 k-points) and 20 s (960 k-points) on 16 vCPUs (Intel Xeon).", "r²SCAN single point (12 atoms, 480 k-points): 12 s on 16 vCPUs (Intel Xeon).", "Together these used 12 vCPU-minutes."]}}